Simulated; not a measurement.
{"formula": "Co5Si3", "space_group": "P6_3/mcm", "property": "magnetic ground state among collinear orders", "method": {"name": "r²SCAN", "program": "dft", "known_error": "On metals of V to Ni other than oxides and halides in our tests, it told rightly whether a magnet has a net moment or is an antiferromagnet in 82 of 96, made strong magnets' net moments 14% too large on average, and gave moments to 13 of 22 that have no magnetic order. Its competing phases and elements may have used one too. Put on one zero, their energies agreed within 0.13 meV per atom in nine of ten, but about one magnetic run in fifty ended in another state."}, "notes": ["The moments are spins alone, and a site's is that within a sphere whose radius is about 0.4 of its atom's shortest bond.", "A label such as Co1 counts that element's sites, in the structure's order.", "Moments that are too large can reverse the polarisation's sign, as they do in iron.", "r²SCAN puts the magnetic metals Cr, Fe and Co too low in energy beside many of their compounds, so one that has been made can seem unstable, most of all where that element is among its competing phases.", "In our tests r²SCAN made most magnetic metals' net moments too large, a few by over half. A weak moment can be several times too large, and even a large one may not be real."], "caution": "Some of these results are doubtful; see the notes after them.", "structure": {"cell": {"a": 6.606, "c": 4.627}, "sites": [["Co", "4d", "1/3", "2/3", 0], ["Co", "6g", 0.2548, 0, 0.25], ["Si", "6g", 0.6092, 0, 0.25]], "relaxed_in": "r²SCAN", "starting_structure": "a calculated one from the Alexandria database"}, "values": {"magnetic_order": "ferromagnetic", "kind_of_order_is_decided_in_this_method": true, "net_moment_μB_per_formula_unit": 4.71, "magnetisation_T": 0.63, "site_moments_μB": {"Co1": 1.0, "Co2": 1.06, "Si": -0.03}, "spin_polarisation_at_fermi_level_percent": -53, "list_of_orders": [{"order": "parallel spins", "energy_meV_per_magnetic_atom": 0}, {"order": "spins opposed in half of the Co1–Co1 pairs at 2.31 Å, 5/12 of the Co1–Co2 pairs at 2.76 Å and half of the Co2–Co2 pairs at 2.86 Å", "energy_meV_per_magnetic_atom": 40}, {"order": "spins opposed in none of the Co1–Co1 pairs at 2.31 Å, half of the Co1–Co2 pairs at 2.76 Å and all of the Co2–Co2 pairs at 2.86 Å", "energy_meV_per_magnetic_atom": 44}, {"order": "spins opposed in all of the Co1–Co1 pairs at 2.31 Å, half of the Co1–Co2 pairs at 2.76 Å and 1/3 of the Co2–Co2 pairs at 2.86 Å (0.2 to 1.2 μB on Co)", "energy_meV_per_magnetic_atom": 65}]}, "ground_state": {"method": "r²SCAN", "program": "dft", "energy_above_hull_meV_per_atom": 47}, "notes_on_the_results": {"notes": ["By their coarse meshes of k-points, the list's energies can be several meV off.", "The polarisation is averaged over about 0.1 eV, and is negative since it favours the minority spin.", "Another structure of this formula, one built by analogy in space group Pbam, lies 41 meV per atom below the crystal.", "This is the lowest state found from 11 collinear starts. The list's distances and energies, per Co, are from rougher runs with fewer k-points, on the structure relaxed from parallel spins. With the two compared states relaxed and with the full k-points, the best other state lies 31 meV per Co higher. The list leaves out further states, from +49 up."]}}